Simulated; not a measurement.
{"material": "amorphous Si₁O₀.₄₄N₁.₀₄ on Ge", "family": "amorphous insulators on silicon, germanium and other cubic channels", "design": {"channel": "Ge", "host": "Si", "guest": "Si", "share": 0.4, "nitrogen": 0.7}, "what": "one periodic stack of amorphous Si₁O₀.₄₄N₁.₀₄ and Ge(001), with two interfaces", "formula": "Ge88N76O32Si65", "method": "A stack is periodic, with two abrupt interfaces on Ge(001), and has no native oxide, interlayer, hydrogen or fixed charge. The insulator has just enough extra anions to take the electrons of the faces' cut bonds. The insulator was melted and quenched between the faces by the learned potential PET-MAD, with every mass set to 25 u, under restraints that keep the channel whole, its back bonds free of anions, the anions apart and the film unpolarised. Then r²SCAN relaxed it for up to about eight steps at one k-point, with the channel's inner planes held, and lined up the two sides by the potentials at their atoms. The insulator's edges are medians over 5 cells of the glass alone, which PET-MAD quenched and r²SCAN relaxed. They are from PBE0 with 1/ε∞ of exact exchange, in one snapshot of PET-MAD's zero-point and 300 K vibrations. The channel's edges are HSE06's at r²SCAN's lattice, with the valence edge raised as spin–orbit coupling raises r²SCAN's. The code is our DFT code, but for the channel's lattice and spin–orbit shift and the glass's ε∞, which are VASP's.", "check_against_measurements": {"summary": "This method failed its check, against internal photoemission from one group on 12 channels and photoemission from seven groups on silicon. Between channels, a change in the insulator's conduction edge over the channel's valence edge was 0.68 eV off (root mean square), where 0.5 was allowed and predicting no change gives 0.70. A change of insulator was 0.69 eV off for electrons, against 0.64, and 0.87 for holes, against 0.92. Without silica, both were about twice as far off as predicting no change. Against internal photoemission, the conduction edges of insulators other than silica lay 0.5 eV too low on silicon, on average, and 0.5 eV too high on germanium. Barriers for holes were 0.7 eV too high on average, and Al₂O₃'s and HfO₂'s on silicon 0.9 to 2.3 eV too high. Nine of the alloy channels weren't compared, SiGe among them. The channel's gap, which the barrier for electrons subtracts, is unchecked, as are the density, the permittivity and the bonds.", "properties": {}}, "caveats": ["The potential feels no long-range field, and it sets where the ions near the interface end up, and so the interface's dipole. Melting eight pairs again in r²SCAN moved their mean barriers by up to 0.7 eV, and the standard errors leave that out.", "A stack has a gap if r²SCAN gives it over 0.3 eV at its one k-point. The others are averaged in, and the mean is unsound if they are the majority.", "By our own rule, a cell is partly crystallised if its cations' strongest Bragg peak is over half a perfect crystal's. Glassy ones have 0.15 to 0.4 of it, and some lie between.", "The hybrid's gaps of these glasses can miss those of real films by about 2 eV either way. Silica's is 9.9 eV against a measured 8.9 (Afanas'ev and Stesmans, 2000)."], "this_stack": {"electron_barrier_ev": null, "hole_barrier_ev": null, "r2scan_gap_at_one_k_point_ev": 0.098}, "mean_of_all_stacks": {"electron_barrier_ev": null, "hole_barrier_ev": null, "percent_with_a_gap": 10.0}, "partly_crystallised": false, "strongest_bragg_peak_of_the_cations": 0.172, "mean_atom_of_the_channel_faces": {"bonds_to_insulator_anions": 1.75, "bonds_to_insulator_cations": 0.188, "bonds_along_the_face": 0.125, "share_with_under_four_bonds": 0.188}, "largest_force_left_ev_angstrom": 0.181, "quench_ps": 13.8, "structure_from_learned_potential": {"lattice_angstrom": [[11.361, 0.0, 0.0], [0.0, 11.361, 0.0], [0.0, 0.0, 33.015]], "sites_fractional": [["Ge", 0.9853, 0.9949, 0.4373], ["Ge", 0.2716, 0.2567, 0.4348], ["Ge", 0.001, 0.5147, 0.4272], ["Ge", 0.2826, 0.778, 0.4388], ["Ge", 0.5016, 0.9764, 0.4394], ["Ge", 0.8192, 0.2872, 0.434], ["Ge", 0.4787, 0.4639, 0.4381], ["Ge", 0.7616, 0.7834, 0.4334], ["Ge", 0.1272, 0.369, 0.3907], ["Ge", 0.3877, 0.118, 0.3921], ["Ge", 0.129, 0.8747, 0.3943], ["Ge", 0.3803, 0.6224, 0.3943], ["Ge", 0.6313, 0.3582, 0.3949], ["Ge", 0.8846, 0.1302, 0.3867], ["Ge", 0.6181, 0.8749, 0.3862], ["Ge", 0.8656, 0.6369, 0.3877], ["Ge", 0.0059, 0.2526, 0.3436], ["Ge", 0.2503, 0.0027, 0.348], ["Ge", 0.0045, 0.7541, 0.3463], ["Ge", 0.2515, 0.5022, 0.3479], ["Ge", 0.503, 0.2475, 0.3465], ["Ge", 0.7505, 0.0029, 0.3454], ["Ge", 0.4971, 0.744, 0.3456], ["Ge", 0.743, 0.4978, 0.3475], ["Ge", 0.125, 0.125, 0.3011], ["Ge", 0.375, 0.375, 0.3011], ["Ge", 0.125, 0.625, 0.3011], ["Ge", 0.375, 0.875, 0.3011], ["Ge", 0.625, 0.125, 0.3011], ["Ge", 0.875, 0.375, 0.3011], ["Ge", 0.625, 0.625, 0.3011], ["Ge", 0.875, 0.875, 0.3011], ["Ge", 0.0, 0.0, 0.2581], ["Ge", 0.25, 0.25, 0.2581], ["Ge", 0.0, 0.5, 0.2581], ["Ge", 0.25, 0.75, 0.2581], ["Ge", 0.5, 0.0, 0.2581], ["Ge", 0.75, 0.25, 0.2581], ["Ge", 0.5, 0.5, 0.2581], ["Ge", 0.75, 0.75, 0.2581], ["Ge", 0.125, 0.375, 0.2151], ["Ge", 0.375, 0.125, 0.2151], ["Ge", 0.125, 0.875, 0.2151], ["Ge", 0.375, 0.625, 0.2151], ["Ge", 0.625, 0.375, 0.2151], ["Ge", 0.875, 0.125, 0.2151], ["Ge", 0.625, 0.875, 0.2151], ["Ge", 0.875, 0.625, 0.2151], ["Ge", 0.0, 0.25, 0.1721], ["Ge", 0.25, 0.0, 0.1721], ["Ge", 0.0, 0.75, 0.1721], ["Ge", 0.25, 0.5, 0.1721], ["Ge", 0.5, 0.25, 0.1721], ["Ge", 0.75, 0.0, 0.1721], ["Ge", 0.5, 0.75, 0.1721], ["Ge", 0.75, 0.5, 0.1721], ["Ge", 0.125, 0.125, 0.129], ["Ge", 0.375, 0.375, 0.129], ["Ge", 0.125, 0.625, 0.129], ["Ge", 0.375, 0.875, 0.129], ["Ge", 0.625, 0.125, 0.129], ["Ge", 0.875, 0.375, 0.129], ["Ge", 0.625, 0.625, 0.129], ["Ge", 0.875, 0.875, 0.129], ["Ge", 0.0085, 0.9951, 0.0868], ["Ge", 0.256, 0.2515, 0.0842], ["Ge", 0.9914, 0.5043, 0.0848], ["Ge", 0.2422, 0.7623, 0.0901], ["Ge", 0.4917, 0.0081, 0.0858], ["Ge", 0.7532, 0.2512, 0.0846], ["Ge", 0.5109, 0.4823, 0.0881], ["Ge", 0.7495, 0.7604, 0.0865], ["Ge", 0.1187, 0.3735, 0.0452], ["Ge", 0.3992, 0.1462, 0.0371], ["Ge", 0.1564, 0.903, 0.0414], ["Ge", 0.3717, 0.622, 0.0623], ["Ge", 0.6448, 0.3852, 0.0366], ["Ge", 0.8841, 0.1187, 0.0459], ["Ge", 0.6155, 0.8832, 0.0453], ["Ge", 0.8806, 0.6493, 0.0403], ["Ge", 0.0153, 0.2342, 0.0015], ["Ge", 0.2731, 0.0366, 0.9895], ["Ge", 0.044, 0.7592, 0.0004], ["Ge", 0.2291, 0.5341, 0.0172], ["Ge", 0.5863, 0.2184, 0.9918], ["Ge", 0.7567, 0.9947, 0.0023], ["Ge", 0.5229, 0.7007, 0.0205], ["Ge", 0.7031, 0.5814, 0.0043], ["O", 0.368, 0.8522, 0.9151], ["Si", 0.3658, 0.167, 0.6705], ["N", 0.2099, 0.5488, 0.6091], ["Si", 0.3937, 0.9373, 0.7432], ["O", 0.4206, 0.6661, 0.6139], ["N", 0.936, 0.0675, 0.9265], ["O", 0.6241, 0.6205, 0.8734], ["O", 0.3229, 0.5862, 0.6857], ["N", 0.0112, 0.0794, 0.8449], ["N", 0.1291, 0.4439, 0.9248], ["Si", 0.7247, 0.5395, 0.5689], ["N", 0.9501, 0.8468, 0.5981], ["N", 0.6611, 0.3986, 0.9011], ["N", 0.7886, 0.0172, 0.6171], ["N", 0.6633, 0.1681, 0.5599], ["Si", 0.2676, 0.0766, 0.5828], ["N", 0.0694, 0.6136, 0.4583], ["N", 0.3737, 0.0767, 0.7704], ["N", 0.7367, 0.5132, 0.6221], ["Si", 0.3015, 0.6356, 0.6385], ["O", 0.3398, 0.4811, 0.9844], ["N", 0.7191, 0.8212, 0.8183], ["Si", 0.1483, 0.5912, 0.9334], ["N", 0.7653, 0.1418, 0.6886], ["N", 0.9479, 0.5952, 0.5933], ["Si", 0.8577, 0.5958, 0.6362], ["Si", 0.0634, 0.4981, 0.616], ["O", 0.1333, 0.7219, 0.8037], ["Si", 0.3208, 0.3077, 0.8389], ["Si", 0.8994, 0.497, 0.8299], ["N", 0.5131, 0.8929, 0.7783], ["N", 0.3847, 0.3485, 0.8869], ["Si", 0.051, 0.8117, 0.8975], ["N", 0.9888, 0.5413, 0.661], ["Si", 0.8185, 0.8733, 0.8527], ["Si", 0.0066, 0.5595, 0.7117], ["N", 0.8606, 0.9084, 0.6888], ["N", 0.3565, 0.3784, 0.4599], ["Si", 0.5237, 0.2256, 0.569], ["N", 0.8115, 0.2156, 0.8909], ["Si", 0.6516, 0.7527, 0.8584], ["N", 0.4283, 0.0969, 0.5763], ["O", 0.6246, 0.9459, 0.6924], ["Si", 0.1634, 0.5895, 0.7852], ["O", 0.2413, 0.9652, 0.6148], ["N", 0.034, 0.0725, 0.4879], ["Si", 0.2604, 0.4429, 0.8942], ["N", 0.1373, 0.6162, 0.7321], ["N", 0.2341, 0.7591, 0.4919], ["Si", 0.9073, 0.1169, 0.5121], ["N", 0.2556, 0.9877, 0.5328], ["N", 0.7576, 0.7994, 0.8925], ["N", 0.3847, 0.5631, 0.5426], ["O", 0.9726, 0.4355, 0.7365], ["O", 0.0572, 0.674, 0.9082], ["N", 0.0932, 0.0917, 0.9924], ["Si", 0.3943, 0.5764, 0.9511], ["O", 0.473, 0.4666, 0.7376], ["Si", 0.4352, 0.2194, 0.7578], ["Si", 0.1114, 0.677, 0.5009], ["O", 0.5477, 0.4972, 0.8121], ["N", 0.7155, 0.6338, 0.9501], ["N", 0.1768, 0.9559, 0.8007], ["Si", 0.2521, 0.6985, 0.7089], ["N", 0.4314, 0.7063, 0.9736], ["N", 0.8957, 0.6532, 0.7257], ["O", 0.8081, 0.1568, 0.4757], ["Si", 0.8182, 0.7647, 0.7009], ["Si", 0.6881, 0.4816, 0.8017], ["O", 0.6213, 0.9336, 0.5693], ["N", 0.2303, 0.1853, 0.8332], ["N", 0.2593, 0.1814, 0.6357], ["Si", 0.3333, 0.3194, 0.5085], ["N", 0.0723, 0.3498, 0.6078], ["N", 0.9027, 0.4481, 0.8827], ["O", 0.7375, 0.9821, 0.756], ["O", 0.2418, 0.3826, 0.5405], ["N", 0.6407, 0.3594, 0.6796], ["O", 0.5308, 0.8248, 0.8617], ["N", 0.1606, 0.8927, 0.8779], ["Si", 0.1139, 0.2407, 0.6453], ["O", 0.0587, 0.2644, 0.8837], ["Si", 0.7799, 0.3529, 0.8739], ["Si", 0.514, 0.3629, 0.9146], ["N", 0.3779, 0.9788, 0.6922], ["O", 0.5508, 0.509, 0.4829], ["Si", 0.5185, 0.4797, 0.5304], ["Si", 0.7794, 0.622, 0.7561], ["N", 0.3449, 0.246, 0.7148], ["N", 0.3853, 0.8882, 0.4627], ["N", 0.2242, 0.0328, 0.9346], ["N", 0.3725, 0.0004, 0.8518], ["N", 0.6004, 0.0171, 0.4779], ["N", 0.4051, 0.3184, 0.797], ["Si", 0.0826, 0.2094, 0.839], ["Si", 0.2886, 0.9524, 0.8939], ["N", 0.2936, 0.8135, 0.7442], ["O", 0.5927, 0.8542, 0.947], ["N", 0.5129, 0.5008, 0.9372], ["Si", 0.7694, 0.2789, 0.5638], ["Si", 0.9454, 0.7399, 0.5656], ["N", 0.9104, 0.2253, 0.5481], ["N", 0.786, 0.2758, 0.6176], ["Si", 0.4819, 0.9453, 0.577], ["Si", 0.3246, 0.8689, 0.5119], ["N", 0.7133, 0.4059, 0.5476], ["Si", 0.3197, 0.8956, 0.6474], ["Si", 0.2121, 0.3058, 0.7195], ["Si", 0.2496, 0.5175, 0.5567], ["N", 0.7804, 0.3826, 0.824], ["N", 0.7006, 0.4905, 0.7503], ["N", 0.4628, 0.9079, 0.6278], ["Si", 0.4231, 0.4743, 0.7842], ["N", 0.5167, 0.1418, 0.6665], ["Si", 0.4513, 0.843, 0.9537], ["Si", 0.004, 0.3697, 0.9116], ["Si", 0.2876, 0.06, 0.8125], ["O", 0.0171, 0.7623, 0.5245], ["N", 0.2512, 0.7692, 0.6617], ["N", 0.9942, 0.1538, 0.6296], ["N", 0.1448, 0.1515, 0.5618], ["N", 0.7092, 0.7508, 0.7398], ["Si", 0.7432, 0.012, 0.4799], ["N", 0.2904, 0.5841, 0.9137], ["O", 0.3409, 0.79, 0.8231], ["O", 0.1819, 0.3575, 0.7633], ["Si", 0.0706, 0.0243, 0.946], ["Si", 0.0742, 0.9454, 0.8385], ["Si", 0.8919, 0.0947, 0.8761], ["Si", 0.8424, 0.1861, 0.941], ["O", 0.0417, 0.8688, 0.9464], ["Si", 0.2343, 0.8145, 0.7918], ["O", 0.138, 0.581, 0.5362], ["O", 0.5526, 0.3225, 0.6077], ["O", 0.8024, 0.8616, 0.9742], ["N", 0.0397, 0.5063, 0.8074], ["N", 0.3043, 0.5538, 0.7922], ["N", 0.9358, 0.3013, 0.956], ["Si", 0.5159, 0.9908, 0.6658], ["Si", 0.721, 0.7884, 0.9413], ["N", 0.8541, 0.6185, 0.5593], ["Si", 0.7561, 0.0012, 0.7068], ["N", 0.5773, 0.2505, 0.7417], ["Si", 0.6653, 0.8632, 0.7713], ["Si", 0.7251, 0.031, 0.5686], ["Si", 0.6761, 0.3748, 0.6295], ["N", 0.5905, 0.5987, 0.5575], ["Si", 0.46, 0.6763, 0.5654], ["Si", 0.0441, 0.3874, 0.7752], ["O", 0.217, 0.406, 0.849], ["Si", 0.0255, 0.2247, 0.5817], ["N", 0.7256, 0.1369, 0.973], ["N", 0.9648, 0.8479, 0.8558], ["O", 0.5124, 0.2535, 0.9465], ["O", 0.4128, 0.9442, 0.9859], ["Si", 0.1689, 0.097, 0.5126], ["Si", 0.6294, 0.2141, 0.6928], ["Si", 0.6406, 0.5458, 0.9148], ["N", 0.4664, 0.3272, 0.5347], ["N", 0.1411, 0.6365, 0.9835], ["N", 0.7977, 0.5949, 0.8085], ["N", 0.8372, 0.9237, 0.4498], ["N", 0.8048, 0.7312, 0.651], ["Si", 0.8415, 0.1493, 0.639], ["O", 0.0103, 0.2728, 0.8023], ["N", 0.4214, 0.8234, 0.5509], ["Si", 0.4485, 0.8815, 0.8275], ["N", 0.8138, 0.0047, 0.5274], ["Si", 0.8547, 0.8793, 0.6336], ["Si", 0.599, 0.406, 0.7258], ["N", 0.1004, 0.2877, 0.692], ["N", 0.2539, 0.2016, 0.4881], ["O", 0.7917, 0.0119, 0.857]]}, "structure_after_r2scan": {"lattice_angstrom": [[11.361, 0.0, 0.0], [0.0, 11.361, 0.0], [0.0, 0.0, 33.015]], "sites_fractional": [["Ge", 0.9857, 0.9949, 0.4356], ["Ge", 0.2642, 0.2512, 0.432], ["Ge", 0.9942, 0.5029, 0.4264], ["Ge", 0.2794, 0.7638, 0.4322], ["Ge", 0.4893, 0.9737, 0.4336], ["Ge", 0.8133, 0.286, 0.4318], ["Ge", 0.4747, 0.4568, 0.4354], ["Ge", 0.7718, 0.7934, 0.4204], ["Ge", 0.1239, 0.3654, 0.3883], ["Ge", 0.3783, 0.1158, 0.3885], ["Ge", 0.1251, 0.8711, 0.3928], ["Ge", 0.3789, 0.6128, 0.3909], ["Ge", 0.627, 0.3551, 0.3932], ["Ge", 0.8824, 0.1289, 0.3854], ["Ge", 0.6109, 0.8752, 0.3815], ["Ge", 0.8678, 0.6243, 0.3843], ["Ge", 0.0031, 0.2495, 0.3423], ["Ge", 0.2453, 0.9977, 0.3461], ["Ge", 0.0018, 0.7531, 0.3454], ["Ge", 0.2482, 0.4976, 0.3462], ["Ge", 0.5, 0.2455, 0.3456], ["Ge", 0.7514, 0.0032, 0.3444], ["Ge", 0.4925, 0.7384, 0.3436], ["Ge", 0.7371, 0.4927, 0.3458], ["Ge", 0.125, 0.125, 0.3011], ["Ge", 0.375, 0.375, 0.3011], ["Ge", 0.125, 0.625, 0.3011], ["Ge", 0.375, 0.875, 0.3011], ["Ge", 0.625, 0.125, 0.3011], ["Ge", 0.875, 0.375, 0.3011], ["Ge", 0.625, 0.625, 0.3011], ["Ge", 0.875, 0.875, 0.3011], ["Ge", 0.0, 0.0, 0.2581], ["Ge", 0.25, 0.25, 0.2581], ["Ge", 0.0, 0.5, 0.2581], ["Ge", 0.25, 0.75, 0.2581], ["Ge", 0.5, 0.0, 0.2581], ["Ge", 0.75, 0.25, 0.2581], ["Ge", 0.5, 0.5, 0.2581], ["Ge", 0.75, 0.75, 0.2581], ["Ge", 0.125, 0.375, 0.2151], ["Ge", 0.375, 0.125, 0.2151], ["Ge", 0.125, 0.875, 0.2151], ["Ge", 0.375, 0.625, 0.2151], ["Ge", 0.625, 0.375, 0.2151], ["Ge", 0.875, 0.125, 0.2151], ["Ge", 0.625, 0.875, 0.2151], ["Ge", 0.875, 0.625, 0.2151], ["Ge", 0.0, 0.25, 0.1721], ["Ge", 0.25, 0.0, 0.1721], ["Ge", 0.0, 0.75, 0.1721], ["Ge", 0.25, 0.5, 0.1721], ["Ge", 0.5, 0.25, 0.1721], ["Ge", 0.75, 0.0, 0.1721], ["Ge", 0.5, 0.75, 0.1721], ["Ge", 0.75, 0.5, 0.1721], ["Ge", 0.125, 0.125, 0.129], ["Ge", 0.375, 0.375, 0.129], ["Ge", 0.125, 0.625, 0.129], ["Ge", 0.375, 0.875, 0.129], ["Ge", 0.625, 0.125, 0.129], ["Ge", 0.875, 0.375, 0.129], ["Ge", 0.625, 0.625, 0.129], ["Ge", 0.875, 0.875, 0.129], ["Ge", 0.007, 0.9975, 0.0853], ["Ge", 0.255, 0.2524, 0.0833], ["Ge", 0.9904, 0.5052, 0.0841], ["Ge", 0.2405, 0.7625, 0.0893], ["Ge", 0.4901, 0.0076, 0.0849], ["Ge", 0.7511, 0.2514, 0.0836], ["Ge", 0.5073, 0.4846, 0.0872], ["Ge", 0.7479, 0.7607, 0.0856], ["Ge", 0.114, 0.3716, 0.0431], ["Ge", 0.3937, 0.1417, 0.0347], ["Ge", 0.1555, 0.9049, 0.0394], ["Ge", 0.3664, 0.6213, 0.0597], ["Ge", 0.6415, 0.3859, 0.0344], ["Ge", 0.8781, 0.1174, 0.0434], ["Ge", 0.6102, 0.8804, 0.0434], ["Ge", 0.8742, 0.647, 0.0385], ["Ge", 0.0069, 0.2332, 0.9984], ["Ge", 0.2629, 0.0427, 0.9843], ["Ge", 0.042, 0.7569, 0.0002], ["Ge", 0.2243, 0.5323, 0.0145], ["Ge", 0.5784, 0.2192, 0.9889], ["Ge", 0.7478, 0.9939, 0.9993], ["Ge", 0.5153, 0.7008, 0.0173], ["Ge", 0.6962, 0.5829, 0.0014], ["O", 0.3614, 0.8499, 0.9109], ["Si", 0.3546, 0.1543, 0.67], ["N", 0.2045, 0.5468, 0.6031], ["Si", 0.3797, 0.9341, 0.7391], ["O", 0.4147, 0.6601, 0.6088], ["N", 0.9261, 0.065, 0.9227], ["O", 0.6234, 0.6132, 0.8687], ["O", 0.3138, 0.5844, 0.6808], ["N", 0.001, 0.0763, 0.8415], ["N", 0.1194, 0.4428, 0.9205], ["Si", 0.7198, 0.5389, 0.5641], ["N", 0.9424, 0.8466, 0.5926], ["N", 0.6508, 0.3956, 0.8981], ["N", 0.7844, 0.0157, 0.6112], ["N", 0.6537, 0.1641, 0.5545], ["Si", 0.2593, 0.0943, 0.5882], ["N", 0.0508, 0.6178, 0.4535], ["N", 0.3599, 0.0711, 0.7659], ["N", 0.7326, 0.5081, 0.6161], ["Si", 0.2952, 0.6327, 0.6338], ["O", 0.3309, 0.48, 0.9799], ["N", 0.7085, 0.8177, 0.8143], ["Si", 0.139, 0.5894, 0.9306], ["N", 0.7528, 0.136, 0.6832], ["N", 0.9427, 0.5929, 0.5867], ["Si", 0.852, 0.5927, 0.6311], ["Si", 0.0591, 0.4951, 0.6106], ["O", 0.1166, 0.7191, 0.7965], ["Si", 0.3102, 0.3049, 0.8362], ["Si", 0.8864, 0.4933, 0.8261], ["N", 0.5004, 0.8861, 0.7726], ["N", 0.3752, 0.3478, 0.8834], ["Si", 0.0414, 0.8087, 0.8947], ["N", 0.9808, 0.5371, 0.6543], ["Si", 0.8066, 0.8714, 0.8493], ["Si", 0.9955, 0.5477, 0.7061], ["N", 0.8501, 0.9039, 0.6834], ["N", 0.3512, 0.3715, 0.4554], ["Si", 0.5149, 0.2212, 0.5653], ["N", 0.802, 0.2126, 0.8872], ["Si", 0.6413, 0.7479, 0.8545], ["N", 0.4128, 0.0952, 0.5717], ["O", 0.6154, 0.9389, 0.6856], ["Si", 0.1483, 0.5858, 0.7797], ["O", 0.2331, 0.9637, 0.6088], ["N", 0.0256, 0.0737, 0.4842], ["Si", 0.2511, 0.4429, 0.8908], ["N", 0.1232, 0.6102, 0.7259], ["N", 0.237, 0.7368, 0.4847], ["Si", 0.8985, 0.1128, 0.5091], ["N", 0.2456, 0.9696, 0.5172], ["N", 0.7427, 0.7999, 0.8888], ["N", 0.3844, 0.5508, 0.5378], ["O", 0.9601, 0.4232, 0.7309], ["O", 0.0476, 0.6706, 0.9046], ["N", 0.0874, 0.0935, 0.9871], ["Si", 0.3845, 0.5775, 0.9476], ["O", 0.459, 0.4585, 0.7328], ["Si", 0.4223, 0.2141, 0.7554], ["Si", 0.1109, 0.665, 0.4971], ["O", 0.5342, 0.4976, 0.8068], ["N", 0.7071, 0.6331, 0.9464], ["N", 0.1613, 0.9538, 0.7959], ["Si", 0.2382, 0.6943, 0.7041], ["N", 0.4225, 0.7069, 0.9702], ["N", 0.8804, 0.6398, 0.7177], ["O", 0.8013, 0.1525, 0.471], ["Si", 0.8077, 0.7585, 0.6956], ["Si", 0.6755, 0.4799, 0.798], ["O", 0.6062, 0.9353, 0.5634], ["N", 0.2194, 0.1828, 0.8289], ["N", 0.2504, 0.1804, 0.6332], ["Si", 0.3318, 0.3115, 0.505], ["N", 0.0672, 0.3489, 0.5987], ["N", 0.8926, 0.444, 0.8782], ["O", 0.7233, 0.9771, 0.7507], ["O", 0.244, 0.3689, 0.5386], ["N", 0.6295, 0.3552, 0.6758], ["O", 0.5146, 0.8083, 0.8551], ["N", 0.1525, 0.885, 0.8734], ["Si", 0.108, 0.2556, 0.6406], ["O", 0.0493, 0.2644, 0.8795], ["Si", 0.7689, 0.3499, 0.8707], ["Si", 0.5037, 0.3624, 0.9121], ["N", 0.3637, 0.9817, 0.6866], ["O", 0.5535, 0.5001, 0.4782], ["Si", 0.5281, 0.4677, 0.5269], ["Si", 0.7682, 0.6158, 0.7511], ["N", 0.3329, 0.2397, 0.7117], ["N", 0.3878, 0.8674, 0.4548], ["N", 0.2144, 0.031, 0.9291], ["N", 0.3606, 0.9929, 0.8466], ["N", 0.5948, 0.0164, 0.4689], ["N", 0.3921, 0.3157, 0.7932], ["Si", 0.0716, 0.2061, 0.8356], ["Si", 0.2791, 0.9474, 0.89], ["N", 0.2773, 0.8131, 0.7378], ["O", 0.5823, 0.8541, 0.9433], ["N", 0.5021, 0.5026, 0.9322], ["Si", 0.7572, 0.2764, 0.5597], ["Si", 0.9438, 0.7349, 0.5618], ["N", 0.9007, 0.2219, 0.5441], ["N", 0.7746, 0.273, 0.6126], ["Si", 0.466, 0.9396, 0.5722], ["Si", 0.3206, 0.8524, 0.5046], ["N", 0.6988, 0.4046, 0.5414], ["Si", 0.3074, 0.8922, 0.6426], ["Si", 0.2117, 0.3205, 0.7147], ["Si", 0.2491, 0.5063, 0.5527], ["N", 0.7666, 0.3801, 0.8205], ["N", 0.6872, 0.4861, 0.7459], ["N", 0.4504, 0.9031, 0.6229], ["Si", 0.4101, 0.4709, 0.7799], ["N", 0.5058, 0.1374, 0.6614], ["Si", 0.4412, 0.8435, 0.9506], ["Si", 0.9943, 0.3679, 0.9082], ["Si", 0.274, 0.0555, 0.8088], ["O", 0.0257, 0.7541, 0.5226], ["N", 0.2404, 0.7653, 0.6557], ["N", 0.987, 0.1619, 0.6279], ["N", 0.1383, 0.1402, 0.5584], ["N", 0.7014, 0.7474, 0.7348], ["Si", 0.7352, 0.0107, 0.4753], ["N", 0.2804, 0.5839, 0.9099], ["O", 0.3259, 0.7854, 0.8157], ["O", 0.1666, 0.3488, 0.759], ["Si", 0.0609, 0.0218, 0.9424], ["Si", 0.0634, 0.942, 0.8357], ["Si", 0.8812, 0.0911, 0.8727], ["Si", 0.8327, 0.1836, 0.9377], ["O", 0.0345, 0.8676, 0.9427], ["Si", 0.2171, 0.8131, 0.786], ["O", 0.1371, 0.5579, 0.5278], ["O", 0.5449, 0.3225, 0.6022], ["O", 0.7933, 0.8627, 0.9699], ["N", 0.0251, 0.5021, 0.8012], ["N", 0.2901, 0.5505, 0.7838], ["N", 0.9277, 0.298, 0.952], ["Si", 0.5054, 0.9862, 0.6607], ["Si", 0.7101, 0.7882, 0.9381], ["N", 0.849, 0.6164, 0.5517], ["Si", 0.7448, 0.9953, 0.7022], ["N", 0.5633, 0.2447, 0.737], ["Si", 0.6538, 0.8575, 0.7673], ["Si", 0.7144, 0.0274, 0.5644], ["Si", 0.6668, 0.3726, 0.6266], ["N", 0.5886, 0.599, 0.5511], ["Si", 0.4549, 0.6673, 0.5605], ["Si", 0.0295, 0.3805, 0.7711], ["O", 0.209, 0.4071, 0.845], ["Si", 0.0175, 0.2196, 0.5776], ["N", 0.7146, 0.1345, 0.9687], ["N", 0.9536, 0.8455, 0.8529], ["O", 0.5004, 0.2534, 0.9441], ["O", 0.4012, 0.9487, 0.9806], ["Si", 0.1657, 0.0874, 0.5091], ["Si", 0.6172, 0.209, 0.6889], ["Si", 0.6327, 0.5436, 0.9116], ["N", 0.4677, 0.3171, 0.5278], ["N", 0.1326, 0.6343, 0.9804], ["N", 0.7878, 0.5909, 0.8028], ["N", 0.834, 0.922, 0.4446], ["N", 0.7986, 0.7291, 0.6446], ["Si", 0.8322, 0.1485, 0.6354], ["O", 0.9972, 0.267, 0.7985], ["N", 0.4145, 0.8146, 0.5447], ["Si", 0.4347, 0.8737, 0.8224], ["N", 0.8028, 0.0002, 0.5223], ["Si", 0.8476, 0.8764, 0.6291], ["Si", 0.5864, 0.3997, 0.7226], ["N", 0.1191, 0.3412, 0.6798], ["N", 0.247, 0.1969, 0.4843], ["O", 0.7823, 0.0107, 0.8515]]}, "definitions": "The barrier for holes is the channel's valence edge less the insulator's, and that for electrons is the insulator's conduction edge less the channel's. By our own rule, the glass's valence edge passes over one filled level for every 20 anions, which in oxides usually puts it 0.2 to 0.7 eV under the highest, and with nitrogen can put it further. Its conduction edge passes over up to as many empty levels that are spread over fewer than ten atoms.", "notes_on_the_results": {"why_null": "Most of this design's stacks have no gap, so charge can cross their interfaces and pin the line-up. The mean barriers are left null, as are those of each stack with no gap."}, "run_times": ["r²SCAN and HSE06 on the channel's crystal in our DFT code (8 atoms): 44 s on 16 vCPUs (Intel Xeon).", "melt, quench and vibrations of the glass with PET-MAD, 6 runs (129 atoms): 2,822 to 3,154 s each on 4 vCPUs (AMD EPYC).", "r²SCAN relaxation of the glass in our DFT code, 5 runs (129 atoms): 83 to 142 s each on 16 vCPUs (AMD EPYC, Intel Xeon).", "levels of the glass in our DFT code, once with HSE06 and twice with dielectric-dependent PBE0, 5 runs (129 atoms): 141 to 441 s each on 16 vCPUs (AMD EPYC, Intel Xeon).", "r²SCAN relaxation of the glass in our DFT code, with no result: 363 s on 16 vCPUs (Intel Xeon).", "melt and quench of the insulator on the channel with PET-MAD, 10 runs (261 atoms): 1,323 to 1,493 s each on 16 vCPUs (AMD EPYC).", "r²SCAN relaxation of the stack in our DFT code, 10 runs (261 atoms): 230 to 842 s each on 16 vCPUs (AMD EPYC, Intel Xeon)."]}